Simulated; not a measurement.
{"formula": "Y4RuIr", "space_group": "P2_1/c", "property": "relaxed structure and formation energy", "method": {"name": "r²SCAN", "program": "our DFT code", "known_error": "On alloys and other crystals with few anions or none in our tests, it missed measured formation enthalpies by 0.05 eV per atom and volumes by 1.5% on average. Its competing phases and elements may have used any of our builds. Put on one zero, their energies agreed within 0.13 meV per atom in nine of ten, but about one magnetic run in fifty ended in another state."}, "notes": ["The values with spin–orbit coupling rest on a further run, with no atom moved. All the others leave it out. In our tests on six compounds, our DFT code and VASP differed by 0.01 eV per atom on average in the coupling's effect on the formation energy.", "The hull is built from a list of measured and predicted phases of these elements, in the same method. Most of those were relaxed by a learned potential and then loosely by DFT, which in a few left the potential's cell as it was.", "In our tests the cohesive energies of 22 transition metals missed by 0.4 eV per atom on average, and a compound carries its elements' errors in proportion.", "The states at the Fermi level are averaged over about 0.1 eV.", "A label such as Y1 counts that element's sites, in the structure's order.", "The formation energy is relative to hcp Y (ferromagnetic in r²SCAN, unlike the real metal; the moments lower that metal by about 40 meV per Y atom), hcp Ru and fcc Ir."], "structure": {"cell": {"a": 6.813, "b": 6.811, "c": 6.811, "beta": 90.45}, "sites": [["Y", "4e", 0.1635, 0.1658, 0.6674], ["Y", "4e", 0.3323, 0.6651, 0.6638], ["Ru", "2a", 0, 0, 0], ["Ir", "2d", 0.5, 0, 0.5]], "relaxed_in": "r²SCAN", "before_relaxation": {"source": "a calculated one from the Alexandria database", "space_group": "P2_1/c", "cell": {"a": 6.844, "b": 6.844, "c": 6.84, "beta": 90.44}, "sites": [["Y", "4e", 0.1626, 0.1649, 0.6665], ["Y", "4e", 0.333, 0.6643, 0.6625], ["Ru", "2a", 0, 0, 0], ["Ir", "2d", 0.5, 0, 0.5]]}}, "values": {"formation_energy_eV_per_atom": -0.49, "energy_above_hull_meV_per_atom": 60, "cohesive_energy_eV_per_atom": 5.47, "band_gap_eV": 0.0, "states_at_fermi_level_per_eV_per_atom": 0.47, "unenhanced_sommerfeld_coefficient_mJ_per_K2_per_mol_of_atoms": 1.12, "density_g_per_cm3": 6.82, "volume_Å3_per_atom": 26.34, "magnetic_order": "none", "formation_energy_with_spin_orbit_eV_per_atom": -0.476, "band_gap_with_spin_orbit_eV": 0.0, "states_at_fermi_level_with_spin_orbit_per_eV_per_atom": 0.51, "dimensions_of_bonding": 3, "is_polar": false, "nearest_neighbours_Å": {"Y–Ru": 2.76, "Y–Ir": 2.79}, "neighbours": {"Y1": "2 Ru at 2.77 and 2.78 Å, 1 Ir at 2.81 Å and 6 Y at 3.58 to 3.61 Å", "Y2": "1 Ru at 2.76 Å, 2 Ir at 2.79 Å and 6 Y at 3.58 to 3.61 Å", "Ru": "6 Y (2 at 2.76, 2 at 2.77 and 2 at 2.78 Å) [octahedron, angles 81 to 99°]", "Ir": "6 Y (4 at 2.79 and 2 at 2.81 Å) [octahedron, angles 80 to 100°]"}, "lowest_mixture_of_other_formulas": [{"formula": "Y7Ru3", "space_group": "Pnma", "share_of_atoms": 0.556, "formation_energy_eV_per_atom": -0.326, "structure_is_by_analogy": true}, {"formula": "Y5Ir3", "space_group": "P4/ncc", "share_of_atoms": 0.444, "formation_energy_eV_per_atom": -0.832, "structure_is_from": "the Materials Project"}], "energy_above_that_mixture_meV_per_atom": 60}, "notes_on_the_results": {"notes": ["DFT reaches this structure both by itself and after a learned potential has taken the relaxation's first steps. No distortion of lower symmetry was looked for, except any that an order of spins or orbitals brings, so the crystal may be unstable against one.", "Another structure of this formula, one from Alexandria in space group C2/c, lies 50 meV per atom below the crystal. That structure has a formation energy of −0.540 eV per atom and 25.2 Å³ per atom, and is listed with 12 atoms in its primitive cell. On its own mesh of k-points, that structure's gap is zero in r²SCAN.", "No lower state came from starting with parallel spins."]}, "run_times": {"relaxation_and_ground_state": ["The learned potential PET-MAD, first guess at the structure, which DFT may not use (12 atoms): 14 s on 4 vCPUs (AMD EPYC).", "Our DFT code, r²SCAN single point, 3 runs (12 atoms): from 23 s (96 k-points, light settings) to 45 s (36 k-points, spin-polarised) on 4 vCPUs (Intel Xeon), summing to 1.7 min.", "Our DFT code, r²SCAN single point, 3 runs (12 atoms): from 6 s (96 k-points, spin-polarised, light settings) to 24 s (288 k-points) on 16 vCPUs, summing to 45 s.", "Our DFT code, r²SCAN relaxation, 2 runs (12 atoms): 7 s (48 k-points, 3 steps) and 24 s (128 k-points, 5 steps) on 16 vCPUs (Intel Xeon).", "Our DFT code, r²SCAN single point with band energies (12 atoms, 128 k-points, bands at 209 k-points): 19 s on 16 vCPUs (Intel Xeon).", "Our DFT code, r²SCAN single point with density of states (12 atoms, 54 k-points, 432-point k-mesh for the density of states): 13 s on 16 vCPUs (Intel Xeon).", "Our DFT code, r²SCAN+SOC single point with density of states (12 atoms, 54 k-points, 432-point k-mesh for the density of states): 60 s on 16 vCPUs (Intel Xeon).", "Together these used 53 vCPU-minutes."]}}